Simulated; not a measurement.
{"material": "amorphous SiO₂/largely crystalline HfO₂ with an oxide layer of 50% Gd and 50% Sm, at 3.6×10¹⁴ cations/cm²", "family": "thinner and thicker dipole layers between amorphous silica and largely crystalline hafnia", "design": {"dopant": "Sm", "codopant": "Gd", "share": 50, "cations": 4}, "added_cations_1e14_per_cm2": {"Gd": 1.81, "Sm": 1.81}, "method": "Learned potentials made this structure. NEP89 quenched the two films, and PET-MAD relaxed them, and then, with every mass set to 25 u, melted the middle of the stack at 5000 K, held it at 3200 K for 4.5 ps, cooled it to 1400 K in 9 ps and then to 100 K, and relaxed it. r²SCAN in VASP at 420 eV (PAW, Γ point, dipole correction) then relaxed it for up to 12 steps, towards 0.12 eV/Å. Atoms tagged 0 stayed where the potentials put them, and those tagged 2 moved as one body. A threshold shift is the vacuum step of a blank, which is the same stack with a layer of HfO₂, less this stack's. The learned potential is poor for open 4f shells, so it melted Y in place of Gd, and only the DFT relaxation tells the two apart. There Gd is trivalent, with its 4f electrons held in the core, so their levels are left out of the gap. The learned potential is poor for open 4f shells, so it melted Y in place of Sm, and only the DFT relaxation tells the two apart. There Sm is trivalent, with its 4f electrons held in the core, so their levels are left out of the gap. Our DFT code has no PAW file of Eu, Gd or Yb with 4f in the core, so VASP calculated these cells. The undoped ones are our DFT code's. The blank's layer has as many cations as this one. What HSE06 adds to the blank is taken from a blank with eight. No cell was tested for whether bonds still join the silica to the hafnia.", "check_against_measurements": "At this dose the method failed its check. With La, Al and Y, mean shifts from the blank were 0.165 V off, where predicting no shift gives 0.166, though the three came out in the measured order. From the stack with no layer, which wasn't the check's zero, they were 0.05 V off. The measured values were interpolated or scaled from other doses, and the other elements and quantities are unchecked at this one. Measured with Gd alone, in other stacks: about −0.35 V from a cap of unknown dose, though +0.11 V without the gate's silicon overlayer (Caraveo-Frescas et al., Applied Physics Letters, 2012). No measured shift was compared for Sm.", "limits": "There is no silicon channel, gate metal or fixed charge, and the layer was put at the interface by hand. The potentials have no explicit long-range electrostatics. PET-MAD's energies favour large dipoles more than r²SCAN's do, so it probably exaggerates differences between layers. The slab's free faces can set its gap. The melt's height is fixed by an assumed volume for each oxide, which the added thickness mostly repeats.", "note": "This is one small glass. Its step scatters from glass to glass by 0.6 to 1.2 V, depending on the layer, so only the mean of many is a prediction. A state's shares are of its weight inside VASP's PAW spheres, and another division would give other shares.", "caution": "Some of these results are doubtful; see the notes after them.", "zero_of_the_shifts": "The blank only adds HfO₂ to HfO₂, which should shift nothing, yet its vacuum step lies 0.21 ± 0.05 V from that of the stack with no layer, for an unknown cause. So the zero of these shifts is unsure by about that much, and those from the blank were mostly more negative than the measured ones.", "threshold_shift_of_all_cells_V": {"mean": -0.301, "standard_error": 0.076, "cells": 128, "mean_from_the_stack_with_no_layer": -0.088}, "r2SCAN": {"vacuum_step_hafnia_less_silica_eV": -0.968, "slab_gap_eV": 4.279, "highest_filled_state_shares": {"Si": 0.0, "O": 0.94, "Hf": 0.04, "Gd": 0.01, "Sm": 0.0}, "lowest_empty_state_shares": {"Si": 0.0, "O": 0.14, "Hf": 0.84, "Gd": 0.01, "Sm": 0.0}, "threshold_shift_V": -0.043, "largest_force_left_eV_per_angstrom": 0.053, "dopants": {"Gd": {"effective_coordination_number": 5.15, "oxygen_bond_angstrom": 2.278, "share_of_its_oxygens_on_Si": 0.27, "share_of_its_oxygens_on_Hf": 0.73}, "Sm": {"effective_coordination_number": 6.35, "oxygen_bond_angstrom": 2.367, "share_of_its_oxygens_on_Si": 0.25, "share_of_its_oxygens_on_Hf": 0.75}}, "Si_O_Si_bridges": 44, "oxygens_on_one_Si": 8, "O_O_bonds": 0}, "structure_from_the_learned_potentials": {"cell_angstrom": [10.5, 10.5, 28.0], "elements": "Si O Si Si Si O O O O Si O O Si O O O O O Si O O Si O O Si Si O Si O Si O O O O Si O O Si O Si O O O Si Si O Si Si Si O Si O O O Si O O O O O O O O Si O O O O O Si O O Hf O Hf O O O O O O Hf O O O Hf Hf O Hf O O Hf Hf Hf O O Hf O Hf O O Hf Hf Hf O Hf O O O Hf O O Hf Hf Hf O O O O O O Hf O O Hf O O O O O O O O O O Hf O O Hf Hf O O O O O Gd O O Gd O O Sm O Sm", "tags": "0000100111000100000111001101100111011011100001101100001110011011110010002212121222122121222221112111211221222211221221211221112222211111121111111111111111", "positions_angstrom": [[8.664, 9.329, 6.413], [10.185, 8.838, 6.352], [7.684, 6.596, 6.266], [7.259, 2.282, 8.692], [7.793, 9.371, 13.192], [2.057, 10.131, 6.334], [5.978, 1.662, 7.898], [0.054, 6.32, 12.361], [4.904, 6.852, 12.587], [2.789, 2.324, 9.308], [9.453, 3.037, 5.419], [3.985, 9.291, 7.809], [4.941, 5.082, 6.439], [9.969, 10.276, 9.863], [10.035, 4.465, 7.668], [1.264, 8.725, 8.398], [8.048, 9.364, 7.933], [1.68, 3.224, 8.465], [7.469, 8.053, 8.733], [3.646, 10.429, 12.558], [3.822, 7.352, 9.948], [3.141, 10.439, 11.034], [6.226, 5.941, 5.923], [8.746, 0.332, 5.803], [5.244, 4.346, 9.363], [4.111, 6.413, 11.243], [8.416, 2.32, 7.577], [8.434, 10.331, 10.447], [4.084, 3.253, 9.522], [5.539, 1.998, 6.352], [4.389, 0.881, 6.082], [8.148, 6.051, 11.165], [10.234, 7.783, 10.37], [7.707, 1.164, 9.829], [3.386, 0.126, 7.124], [2.619, 1.49, 10.71], [0.545, 4.874, 10.16], [2.026, 5.938, 6.287], [8.0, 9.226, 14.791], [4.794, 10.164, 13.693], [6.738, 3.675, 9.325], [6.88, 1.986, 5.43], [7.811, 8.13, 5.665], [4.512, 8.522, 9.11], [0.859, 4.606, 8.582], [8.436, 10.426, 12.091], [1.987, 4.589, 14.157], [1.22, 8.806, 6.776], [1.128, 5.297, 11.618], [2.611, 5.858, 11.405], [9.922, 4.499, 6.039], [8.8, 5.603, 5.644], [1.813, 5.718, 7.888], [5.887, 7.891, 8.592], [9.296, 7.074, 11.519], [0.883, 5.15, 15.205], [6.194, 9.612, 12.994], [4.932, 5.23, 8.043], [3.539, 5.602, 5.821], [1.818, 9.481, 10.832], [2.918, 5.902, 14.045], [0.9, 5.006, 5.523], [4.392, 9.799, 10.18], [0.589, 9.079, 9.853], [8.578, 7.135, 16.558], [5.191, 5.273, 10.695], [4.967, 3.49, 6.128], [1.839, 7.519, 6.034], [8.712, 7.999, 12.784], [8.409, 1.913, 6.006], [7.998, 6.759, 7.881], [3.024, 1.074, 8.367], [6.157, 5.264, 21.055], [7.269, 3.514, 20.764], [4.693, 10.304, 18.468], [9.99, 0.012, 20.567], [0.674, 7.097, 16.958], [7.599, 1.765, 22.578], [8.16, 5.478, 14.439], [4.79, 1.762, 22.53], [9.989, 3.507, 20.563], [3.493, 0.011, 22.154], [0.606, 10.243, 16.806], [2.021, 0.011, 20.762], [7.27, 0.016, 20.765], [1.945, 8.798, 17.368], [0.905, 1.761, 21.044], [5.857, 7.373, 16.599], [0.907, 8.761, 21.046], [2.348, 8.762, 22.576], [2.348, 1.764, 22.57], [8.745, 3.511, 22.152], [0.907, 5.26, 21.045], [7.175, 1.713, 17.378], [0.641, 1.65, 18.844], [0.477, 3.581, 17.052], [6.158, 8.766, 21.053], [3.209, 7.078, 16.611], [9.696, 7.032, 18.399], [5.673, 3.154, 16.653], [4.741, 0.014, 20.571], [4.358, 6.965, 14.875], [4.678, 7.044, 18.33], [8.744, 0.014, 22.153], [7.601, 5.262, 22.581], [4.882, 3.065, 14.689], [10.042, 1.762, 22.523], [4.791, 5.263, 22.529], [2.019, 7.011, 20.763], [6.154, 1.765, 21.054], [5.948, 8.697, 18.91], [8.629, 8.794, 18.459], [3.493, 7.01, 22.155], [3.491, 3.511, 22.154], [9.803, 0.043, 18.427], [9.988, 7.01, 20.563], [4.791, 8.761, 22.526], [3.122, 0.143, 17.291], [2.348, 5.261, 22.575], [3.006, 3.341, 17.406], [5.852, 3.408, 13.09], [8.747, 7.012, 22.154], [7.601, 8.768, 22.58], [8.504, 1.764, 18.9], [9.587, 3.543, 18.45], [3.424, 8.62, 18.731], [4.74, 7.012, 20.57], [10.043, 5.26, 22.52], [4.74, 3.512, 20.571], [2.02, 3.513, 20.758], [10.043, 8.757, 22.522], [5.438, 5.242, 14.98], [0.676, 8.794, 18.943], [5.616, 1.778, 18.882], [4.954, 1.07, 14.492], [4.63, 3.708, 18.438], [0.649, 5.324, 18.923], [7.269, 7.015, 20.77], [7.42, 8.926, 16.757], [1.776, 5.181, 17.279], [2.841, 3.307, 14.691], [8.26, 3.309, 16.857], [5.91, 5.285, 18.706], [3.401, 5.438, 18.569], [6.006, 10.46, 16.97], [6.697, 5.316, 12.766], [1.296, 4.142, 12.737], [4.275, 8.946, 14.626], [1.67, 1.742, 16.831], [8.637, 5.334, 18.451], [8.484, 0.268, 16.863], [9.789, 6.698, 14.741], [7.751, 8.789, 10.208], [7.213, 5.275, 16.485]]}, "structure_after_r2SCAN": {"cell_angstrom": [10.5, 10.5, 28.0], "elements": "Si O Si Si Si O O O O Si O O Si O O O O O Si O O Si O O Si Si O Si O Si O O O O Si O O Si O Si O O O Si Si O Si Si Si O Si O O O Si O O O O O O O O Si O O O O O Si O O Hf O Hf O O O O O O Hf O O O Hf Hf O Hf O O Hf Hf Hf O O Hf O Hf O O Hf Hf Hf O Hf O O O Hf O O Hf Hf Hf O O O O O O Hf O O Hf O O O O O O O O O O Hf O O Hf Hf O O O O O Gd O O Gd O O Sm O Sm", "tags": "0000100111000100000111001101100111011011100001101100001110011011110010002212121222122121222221112111211221222211221221211221112222211111121111111111111111", "positions_angstrom": [[8.664, 9.329, 6.413], [10.185, 8.838, 6.352], [7.684, 6.596, 6.266], [7.259, 2.282, 8.692], [7.722, 9.278, 13.1], [2.057, 10.131, 6.334], [5.978, 1.662, 7.898], [0.018, 6.297, 12.266], [4.834, 6.836, 12.521], [2.779, 2.318, 9.307], [9.453, 3.037, 5.419], [3.985, 9.291, 7.809], [4.941, 5.082, 6.439], [9.955, 10.282, 9.854], [10.035, 4.465, 7.668], [1.264, 8.725, 8.398], [8.048, 9.364, 7.933], [1.68, 3.224, 8.465], [7.469, 8.053, 8.733], [3.568, 10.386, 12.557], [3.784, 7.35, 9.904], [3.108, 10.43, 11.023], [6.226, 5.941, 5.923], [8.746, 0.332, 5.803], [5.234, 4.324, 9.341], [4.048, 6.39, 11.18], [8.416, 2.32, 7.577], [8.423, 10.34, 10.448], [4.091, 3.22, 9.498], [5.539, 1.998, 6.352], [4.389, 0.881, 6.082], [8.119, 6.033, 10.989], [10.218, 7.77, 10.286], [7.703, 1.175, 9.832], [3.386, 0.126, 7.124], [2.603, 1.487, 10.709], [0.446, 4.868, 10.111], [2.026, 5.938, 6.287], [7.867, 8.976, 14.682], [4.771, 10.069, 13.619], [6.736, 3.678, 9.319], [6.88, 1.986, 5.43], [7.811, 8.13, 5.665], [4.512, 8.522, 9.11], [0.859, 4.606, 8.582], [8.416, 10.404, 12.093], [1.935, 4.44, 13.992], [1.22, 8.806, 6.776], [1.076, 5.264, 11.54], [2.556, 5.805, 11.283], [9.922, 4.499, 6.039], [8.8, 5.603, 5.644], [1.813, 5.718, 7.888], [5.887, 7.891, 8.592], [9.265, 7.034, 11.395], [0.842, 5.01, 15.035], [6.137, 9.544, 12.845], [4.932, 5.23, 8.043], [3.539, 5.602, 5.821], [1.783, 9.481, 10.822], [2.886, 5.73, 13.872], [0.9, 5.006, 5.523], [4.37, 9.792, 10.184], [0.569, 9.082, 9.83], [8.416, 6.995, 16.46], [5.14, 5.26, 10.655], [4.967, 3.49, 6.128], [1.839, 7.519, 6.034], [8.679, 7.957, 12.64], [8.409, 1.913, 6.006], [7.998, 6.759, 7.881], [3.024, 1.074, 8.367], [5.998, 5.085, 20.798], [7.11, 3.335, 20.507], [4.534, 10.137, 18.227], [9.831, -0.167, 20.31], [0.535, 6.926, 16.758], [7.441, 1.586, 22.321], [8.14, 5.374, 14.247], [4.632, 1.583, 22.273], [9.83, 3.328, 20.306], [3.334, -0.168, 21.896], [0.458, 10.016, 16.554], [1.862, -0.168, 20.504], [7.112, -0.163, 20.508], [1.821, 8.62, 17.154], [0.746, 1.582, 20.787], [5.699, 7.173, 16.39], [0.748, 8.582, 20.789], [2.19, 8.584, 22.319], [2.189, 1.585, 22.313], [8.586, 3.333, 21.894], [0.748, 5.081, 20.788], [7.04, 1.512, 17.155], [0.476, 1.477, 18.567], [0.357, 3.412, 16.818], [5.999, 8.587, 20.796], [3.069, 6.942, 16.386], [9.569, 6.839, 18.203], [5.568, 3.024, 16.448], [4.582, -0.165, 20.313], [4.298, 6.84, 14.709], [4.521, 6.863, 18.107], [8.585, -0.165, 21.896], [7.443, 5.084, 22.324], [4.826, 2.961, 14.47], [9.884, 1.584, 22.266], [4.632, 5.084, 22.272], [1.86, 6.832, 20.506], [5.996, 1.586, 20.797], [5.822, 8.523, 18.64], [8.503, 8.621, 18.325], [3.335, 6.832, 21.898], [3.332, 3.332, 21.896], [9.672, -0.15, 18.189], [9.829, 6.832, 20.306], [4.632, 8.582, 22.269], [2.967, -0.042, 17.066], [2.189, 5.082, 22.318], [2.872, 3.136, 17.2], [5.819, 3.246, 12.875], [8.588, 6.833, 21.897], [7.442, 8.589, 22.323], [8.343, 1.558, 18.674], [9.474, 3.3, 18.209], [3.297, 8.449, 18.504], [4.581, 6.833, 20.313], [9.884, 5.081, 22.263], [4.581, 3.333, 20.314], [1.861, 3.334, 20.501], [9.884, 8.578, 22.265], [5.358, 5.084, 14.718], [0.546, 8.624, 18.71], [5.471, 1.6, 18.639], [4.996, 0.972, 14.407], [4.497, 3.527, 18.205], [0.534, 5.161, 18.695], [7.11, 6.836, 20.513], [7.248, 8.73, 16.685], [1.641, 4.993, 17.063], [2.776, 3.126, 14.475], [8.187, 3.038, 16.605], [5.761, 5.114, 18.512], [3.28, 5.255, 18.293], [5.857, 10.283, 16.764], [6.667, 5.194, 12.613], [1.214, 4.04, 12.576], [4.255, 8.831, 14.524], [1.535, 1.561, 16.471], [8.555, 5.102, 18.235], [8.328, 0.042, 16.668], [9.73, 6.735, 14.62], [7.74, 8.802, 10.197], [7.124, 5.059, 16.305]]}, "notes_on_the_results": {"known_limit": "Where our DFT code holds a lanthanide's 4f shell in the core, it uses pslibrary's PAW files with an added f projector. That projector was set by agreement with VASP, so a repeat in VASP isn't wholly independent. "}, "run_times": ["melt and quench of 2 cells with the learned potential PET-MAD, 64 runs (154 atoms): 2,703 to 4,880 s each on 4 vCPUs (AMD EPYC).", "r²SCAN relaxation in VASP, 128 runs (154 atoms): 825 to 3,685 s each on 16 vCPUs (AMD EPYC, Intel Xeon).", "HSE06 single point in VASP, 4 runs (154 atoms): 1,452 to 1,565 s each on 16 vCPUs (AMD EPYC)."]}